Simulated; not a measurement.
{"formula": "Rb2KFeOF5", "space_group": "I4mm", "property": "refractive index and optical absorption", "method": {"name": "r²SCAN+U by independent particles, moved to HSE06's gap, without excitons, local fields, phonons or spin–orbit coupling", "program": "dft", "known_error": "We have no test on magnets, and in our tests on 54 other crystals with direct gaps over 1.2 eV, it missed the refractive index measured below the gap by 3% on average."}, "notes": ["In a magnet one shift for all transitions is crude, and those within an ion's own shell, which colour many such crystals, are missing.", "The onsets share the error of HSE06's gap. In our tests on 44 magnetic insulators of 3d metals, HSE06 missed the measured gap, mostly an edge of absorption, by 0.7 eV on average, and was usually too wide.", "Coordinates of k are in the reciprocal axes of the conventional cell.", "The remaining notes are on the crystal's structure and ground state.", "In our tests on five chlorides and bromides, the gap in r²SCAN with a U was up to 1.5 eV too narrow. We have tested no fluoride, whose gap may be several eV too narrow.", "r²SCAN+U can choose the wrong magnetic order, or give one to a crystal that really has none."], "caution": "The crystal's structure or ground state is in some doubt; see the notes after the results.", "values": {"refractive_index_at_long_wavelengths": 1.56, "electronic_permittivity": 2.44, "refractive_index_at_589_nm": 1.58, "refractive_index_at_589_nm_by_polarisation": {"across c": 1.51, "along c": 1.73}, "birefringence_at_long_wavelengths": 0.189, "birefringence_at_589_nm": 0.217, "abbe_number": 31, "onset_of_direct_absorption_at_1_per_μm_eV": 3.87, "onset_above_band_gap_eV": 0.26, "onset_of_direct_absorption_at_10_per_μm_eV": 5.28, "direct_absorption_at_589_nm_per_μm": 0, "efficiency_of_an_ideal_solar_cell_0.5_μm_thick_by_direct_absorption_percent": 0.1}, "structure": {"cell": {"a": 6.271, "c": 8.625}, "sites": [["Rb", "4b", 0, 0.5, 0], ["K", "2a", 0, 0, 0.248], ["Fe", "2a", 0, 0, 0.7587], ["O", "2a", 0, 0, 0.9514], ["F", "2a", 0, 0, 0.5381], ["F", "8c", 0.2183, 0.2183, 0.7441]], "relaxed_in": "r²SCAN+U (U = 2.5 eV on Fe)", "starting_structure": "a calculated one from the Alexandria database"}, "ground_state": {"method": "r²SCAN+U", "program": "dft", "energy_above_hull_meV_per_atom": 80, "magnetic_order": "ferromagnetic", "kind_of_order_is_decided_in_this_method": false}, "notes_on_the_results": {"notes": ["Every transition is moved up by 1.66 eV, which makes the least direct gap 3.74 eV, as in HSE06. The band gap in HSE06 is 3.61 eV, and without phonons nothing is absorbed between the two.", "The transition across r²SCAN+U's least direct gap, at the zone-boundary point k = (0, 0, 1), is forbidden or nearly so: its Kane energy 2|p|²/m is under 0.01 eV. The first transition at that point whose mean Kane energy is 1 eV or more lies 1.59 eV higher.", "Some polarisation reaches 1 per μm at 3.86 eV, and at 4.00 eV all of them do, a spread of 0.14 eV. By axis, it is first reached at 3.86 eV across c and 4.00 eV along c.", "Up to 11 eV, the mean ε₂, smoothed by 0.1 eV, has 6 peaks, of which the lowest in energy and the most prominent are 0.17 at 4.0 eV, 4.0 at 5.5 eV, 2.0 at 7.0 eV and 2.1 at 9.1 eV.", "The remaining notes are on the crystal's structure and ground state.", "The magnetic order is undecided, since the lowest states are too close to rank with confidence.", "The gap depends on the order: in r²SCAN+U and on the same k-points, another state, with opposed spins and no net moment, has a gap that is 0.11 eV wider."]}, "run_times": {"this_property": ["HSE06 single point with band energies (10 atoms, 75 k-points, bands at 5 k-points, spin-polarised): 52 s on 16 vCPUs (Intel Xeon).", "r²SCAN+U single point with independent-particle optics (10 atoms, 6×6×6 k-mesh, 84 bands, k·p interpolation between the k-points, spin-polarised): 96 s on 4 vCPUs (Intel Xeon).", "r²SCAN+U single point with independent-particle optics (10 atoms, 6×6×6 k-mesh, 1 k-point for the optics, 21 empty bands, spin-polarised): 76 s on 4 vCPUs (Intel Xeon).", "Together these used 25 vCPU-minutes."]}}